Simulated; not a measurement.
{"formula": "AgBi3O2(PO4)2", "space_group": "P1", "property": "point defect", "of": {"defect": "Bi on Ag's site"}, "method": {"name": "r²SCAN supercell at one k-point, searched from several starting structures in PBEsol, corrected for its size, and set against HSE06's band edges", "program": "VASP 6.6.1, with our DFT code for the band edges and the permittivity, and pydefect 0.10.1 for the correction"}, "notes": ["Charges from +4 to +2 were calculated, in a supercell of 80 atoms whose images lie 10.8 Å apart. There, at one mean-value k-point, away from Γ, VASP relaxed ten defect structures with PBEsol, and then, with r²SCAN, the best at each charge that the defect held. A relaxation stops, often at its first step in the second functional, once it is predicted to gain under 4 meV more in the first or 8 meV in the second, and that gain is counted. One that runs out of steps may have up to 50 meV left. The size correction (after Kumagai and Oba) uses a static permittivity of 17 to 32 by axis.", "Only the nearest neighbours are listed, so longer bonds may be left out. In such a compound of Bi, HSE06's gap may be too wide as well as too narrow, and the levels' depths err with it. The edges' error also passes into the formation energies of charged states, and of those with a shallow or localised carrier.", "The remaining notes are on the crystal's structure and ground state.", "r²SCAN puts Cu's and Ag's filled d levels too high, so such a compound's gap is typically 0.8 to 1.5 eV too narrow, and can close.", "With spin–orbit coupling a gap in r²SCAN is usually too narrow, so it needn't be nearer the real one than the gap without."], "caution": "Some of these results are doubtful; see the notes after them.", "structure": {"cell": {"a": 5.673, "b": 6.636, "c": 6.885, "alpha": 105.64, "beta": 109.56, "gamma": 99.34}, "sites": [["Ag", "1a", 0, 0, 0], ["Bi", "1a", 0.18, 0.5857, 0.072], ["Bi", "1a", 0.4304, 0.1922, 0.7336], ["Bi", "1a", 0.7499, 0.4104, 0.327], ["P", "1a", 0.3911, 0.6506, 0.6555], ["P", "1a", 0.8098, 0.9665, 0.4295], ["O", "1a", 0.2112, 0.6411, 0.4251], ["O", "1a", 0.2132, 0.5123, 0.7303], ["O", "1a", 0.3527, 0.3189, 0.064], ["O", "1a", 0.5036, 0.8876, 0.8157], ["O", "1a", 0.5965, 0.0818, 0.4408], ["O", "1a", 0.6054, 0.5406, 0.6436], ["O", "1a", 0.6696, 0.7254, 0.2754], ["O", "1a", 0.8249, 0.3502, 0.0138], ["O", "1a", 0.9751, 0.0839, 0.3334], ["O", "1a", 0.9912, 0.9746, 0.6555]], "relaxed_in": "r²SCAN", "starting_structure": "a guess, made by putting other elements into another crystal's structure, and relaxing or resizing it with learned potentials"}, "values": {"host_band_gap_eV": 3.72, "stable_charges": [2, 1, 0], "further_charges_may_be_stable": true, "transition_levels": [{"charges": "+2/+1", "above_valence_band_eV": 2.61, "below_conduction_band_eV": 1.12, "kind": "electron localised at the defect"}, {"charges": "+1/0", "above_valence_band_eV": null, "below_conduction_band_eV": null}], "formation_energy_with_fermi_level_at_valence_band_top_eV": {"+2": -2.57, "+1": 0.04, "0": null}, "formation_energy_with_fermi_level_in_mid_gap_eV": 1.15, "growth_for_these_energies": {"chemical_potentials_from_elements_at_0_K_eV": {"Bi": -2.5, "Ag": 0.0}, "in_equilibrium_with": ["elemental Ag", "solid AgBi₆O₄(PO₄)₄ (structure by analogy)", "solid Bi₃O₃(PO₄) (structure by analogy)", "solid BiPO₄ from the Materials Project"]}, "unpaired_electrons": {"+2": 0, "+1": 1}, "capture_of_a_carrier": {"charge_before": 1, "captures": "hole", "zero_phonon_line_eV": 2.61, "relaxation_energy_eV": 1.28, "mean_phonon_energy_meV": 42, "huang_rhys_factor": 30.7, "classical_barrier_to_nonradiative_capture_eV": 0.34, "emission_peak_if_radiative_eV": 1.33, "emission_width_at_300_K_eV": 0.67}}, "ground_state": {"method": "r²SCAN", "program": "our DFT code", "energy_above_hull_meV_per_atom": 5, "magnetic_order": "none"}, "notes_on_the_results": {"notes": ["Aligned by the mean electrostatic potential, HSE06's valence-band top lies 0.85 eV below r²SCAN's, and its conduction-band bottom 0.29 eV above r²SCAN's, whose gap is 2.58 eV with the supercell's settings. These values leave out spin–orbit coupling, which narrows the ground state's gap by 0.46 eV. Unless it is said below, a deep level stays put while those edges move, so its depth changes by that edge's shift.", "At the level (+2/+1) the electron is localised on and around one Bi (one with 5 O neighbours). Its energy is taken from the orbital that it fills, in the distorted cell with that orbital empty, since r²SCAN would spread it out, and moves with the conduction-band bottom from r²SCAN to HSE06. The level (+1/0) isn't given: a further electron may well be held like the one before it, but this method can't show how deeply. It isn't known whether the defect can turn negative.", "At a charge of +2, it has 5 O at 2.15 to 2.43 Å, where Ag had 5 O at 2.27 to 2.66 Å, and lies 0.3 Å off the site. At a charge of +1 the defect has the localised electron. 45% of its orbital is on one Bi, with 22% on one Ag and 7% on one O nearby. The Bi's 5 bonds to O, of 2.21 to 2.38 Å, lengthen by between 0.00 and 0.59 Å. The Bi moves 0.23 Å relative to those neighbours.", "By these energies the crystal can't form from O₂ at 1000 K and 1 bar (−1.10 eV for O), so, of the growths that its competing phases allow, the one that needs the least of that gas is taken, whether or not it is the best. These energies put the crystal 5 meV per atom above its competing phases of other formulas, which is within the functional's error, so it is taken as level with them, which narrows the chemical potentials' range or fixes them.", "At a charge of +1 the defect can capture a hole from the valence-band top, which frees 2.61 eV. The atoms then move, by 5.1 amu^½ Å in mass-weighted distance, and give 1.28 eV to phonons, so the emission peaks at 1.33 eV. Of that relaxation, 0.36 eV is the correction for the cell's size, mostly for the ions' polarisation beyond it. The motion and its forces are only those within the cell. By the forces that set off that motion, the phonons' mean energy is 42 meV, and so the Huang–Rhys factor is 31. That makes the band 0.54 eV wide at half its height in the cold, and 0.67 eV at 300 K. The two states' parabolas cross 0.34 eV up, which is the classical barrier to capture without light. Any error in HSE06's gap passes into these energies. Stiff modes rule the phonons' mean energy, so the Huang–Rhys factor is a lower bound. The hole is taken from its band's edge, though by this method it first traps itself in this crystal, by 0.95 eV, which would lower the zero-phonon line by as much. In our tests in GaN, this method's emission peaks were 0.15 to 0.9 eV too low.", "By this method an electron also traps itself in the perfect crystal, by 0.75 eV, so no more than the rest of its depth binds it to the defect.", "These numbers aren't settled, and are only for information. With the Fermi level at the valence-band top, the formation energy came out at 3.73 eV or less at a charge of 0. A bound isn't a run's energy, but that of the next charge with a weakly bound carrier added.", "With the Fermi level less than 1.29 eV above the valence-band top its energy is below zero, so it would form until it had pushed the Fermi level back."], "on_the_method": {"known_error": "This sort of defect wasn't checked systematically, but donors' levels deeper than 0.1 eV were 0.4 eV from measured ones on average, and anion vacancies' 0.6 eV; formation energies were 0.5 eV off for Schottky and Frenkel pairs, nearly all in halides, and a like calculation of neutral oxygen vacancies was 0.8 eV off."}}, "run_times": {"this_property": ["Our DFT code, r²SCAN single point (16 atoms, 48 k-points): 19 s on 4 vCPUs (AMD EPYC).", "Our DFT code, HSE06 single point with band energies (16 atoms, 48 k-points, bands at 3 k-points): 3.0 min on 16 vCPUs (AMD EPYC).", "Our DFT code, r²SCAN single point with band energies (16 atoms, 100 k-points, bands at 4 k-points): 12 s on 16 vCPUs (AMD EPYC).", "Our DFT code, r²SCAN DFPT Γ-point phonons, permittivity and Born charges with their ground state (16 atoms, 80 k-points, further k-points of its own for the field's response): 92 s on 16 vCPUs (AMD EPYC).", "pydefect, finite-size charge corrections, 18 runs: 3 to 5 s each on 4 vCPUs (AMD EPYC), summing to 61 s.", "Its runs, timed or not, include those on the perfect crystal, and any on an element, but not those behind its hull of competing phases."]}}